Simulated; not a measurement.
{"formula": "Sr3Ni", "space_group": "Cmcm", "property": "optical response and colour of a metal", "method": {"name": "r²SCAN+rVV10", "program": "dft", "known_error": "In our tests on 21 metals, its reflectance near 633 nm missed the measured one by 4 percentage points in the median, but by 19 to 28 in copper, TiN and AuAl₂, and in an earlier test by 38 in VN."}, "notes": ["The spectrum is that of independent particles, without local fields or spin–orbit coupling. The free electrons' damping isn't calculated, but taken as 0.1 eV. The transitions between bands are smeared by 0.1 eV, and their lifetimes, which would smooth peaks and dips, are left out.", "A reflectance is a flat surface's at normal incidence, and the colour is that of its mirror reflection in daylight. They and ε are means over polarisations. The film is free-standing and has that mean ε, and the sunlight is AM1.5G. The sphere is far smaller than the wavelength, and a value for a range is a mean over photon energy.", "Local fields would change ε most for light polarised perpendicular to its layers.", "The lowest plasmon is taken as the first energy at which ε₁ rises through zero with an ε₂ under 2, or under 5 if that zero is sharp. The strongest peak of energy loss can lie far higher."], "values": {"unscreened_plasma_energy_of_free_electrons_eV": 2.05, "least_unscreened_plasma_energy_over_polarisations_eV": 1.66, "polarisation_of_plasmon_and_onset": "along b", "lowest_plasmon_eV": 5.78, "interband_onset_eV": null, "reflectance_percent": {"450 nm": 57, "550 nm": 59, "633 nm": 63, "650 nm": 63}, "permittivity_at_633_nm": {"ε1": -8.3, "ε2": 12}, "interband_ε2": {"0.5 eV": 63, "0.75 eV": 47, "1 eV": 25, "1.25 eV": 19, "1.5 eV": 18, "2 eV": 11, "3 eV": 4.4, "5 eV": 1.6}, "plasmonic_quality_−ε1/ε2_at_633_nm": 0.71, "colour_CIELAB": {"L*": 82, "a*": 2, "b*": 3, "C*": 3}, "sunlight_absorbed_by_an_opaque_piece_percent": 38, "daylight_through_a_10_nm_film_percent": 42, "width_of_hyperbolic_range_eV": 0.0, "absorption_of_a_small_sphere_in_water_um2_per_um3": {"400 to 700 nm": 38, "700 to 1350 nm": 7.3}, "mean_interband_ε2_from_800_to_2500_nm": 32}, "structure": {"cell": {"a": 4.182, "b": 13.939, "c": 10.335}, "sites": [["Sr", "4c", 0, 0.0913, 0.25], ["Sr", "8f", 0, 0.3519, 0.0733], ["Ni", "4c", 0, 0.7444, 0.25]], "relaxed_in": "r²SCAN+rVV10", "starting_structure": "a calculated one from the Alexandria database"}, "ground_state": {"method": "r²SCAN+rVV10", "program": "dft", "energy_above_hull_meV_per_atom": 108, "magnetic_order": "none"}, "notes_on_the_results": {"notes": ["The free electrons' plasma energy is 2.05 eV (2.1 along a, 2.4 along b and 1.7 along c). The plasmon is given for light polarised along b, where the crystal conducts best. With the transitions between bands, the lowest plasmon lies at 5.78 eV, where that polarisation's ε₁ rises through zero and ε₂, with the free electrons' part, is 1.4. By axis, the lowest plasmons are: 6.03 eV (a zero at 0.29 eV is too damped) along a, 5.78 eV along b and 6.01 eV along c.", "For light polarised along b, the ε₂ of the transitions between bands is already over 1 at 0.3 eV, the lowest energy that is looked at, so no onset is given. A clear window, in which it stays under 1 just above the plasmon, is looked for only where the plasmon lies under 5 eV.", "Between 0.5 and 5 eV, a small sphere of it in water absorbs with its most prominent peak at 3.64 eV, where its cross-section for each volume is 130 μm² per μm³ and ε is −2.6 + 2.4i. The sphere's plasmon needs ε₁ near −3.5 and a small ε₂.", "From 6.96 eV to 7.44 eV, ε₁ is negative for one polarisation and positive for another, and that is the widest of several such stretches. But to count as hyperbolic it has to be larger in size than ε₂ in both, and no such range is 0.05 eV wide. Within that stretch it comes nearest at 7.31 eV, where ε is −0.14 + 1.4i along a, −0.08 + 1.6i along b and 0.14 + 1.3i along c."]}, "run_times": {"this_property": ["r²SCAN+rVV10 single point with independent-particle optics (8 atoms, 288 k-points, 144-point k-mesh for the optics, 169 bands, k·p interpolation between the k-points): 44 s on 16 vCPUs (AMD EPYC)."]}}